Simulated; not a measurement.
{"formula": "Cu3As", "space_group": "Pm-3m", "property": "orbital make-up of the electronic states", "method": {"name": "r²SCAN, with Löwdin's projections of the states", "program": "our DFT code", "known_error": "In our tests on 61 crystals, our DFT code and VASP agreed within 0.05 eV on a centre and 1 point on a share nine times in ten, but another choice of orbitals often changes a share by 10 to 60% of itself, and typically moves a centre by 0.1 eV, or by 0.3 for an early metal's d and 0.7 for a metal's p."}, "notes": ["Our DFT code projects the states on free atoms' orbitals, made orthogonal by Löwdin's method, and our own script averages over energy, so counts and shares are approximate.", "A shell's centre is the mean energy of the middle 80% of its filled states, over all its element's atoms, and its marks are the means around their 10% and 90% points. Its count includes its share of the bonds, so a formally empty shell has one too.", "Energies are from the Fermi level, and states are counted down to −12 eV, or −17 for As 4s and As 4p. A shell may have gaps between its marks, so its centre is a mean and needn't be a level. Weight in a distant band can pull a mark far out, and the centre too.", "Densities of states are of both spins, and are converged to about 5%, except beside narrow peaks and in dips. Those at the Fermi level are averaged over about 0.1 eV, so beside a steep edge they take in its tail.", "The rest of the states lies in shells that aren't named, such as most elements' outer s, or in no orbital, as between the atoms. Most metals' empty p shells aren't projected on, so their neighbours' counts and shares take in part of that weight."], "caution": "The crystal's structure or ground state is in some doubt; see the notes after the results.", "structure": {"cell": {"a": 3.706}, "sites": [["Cu", "3c", 0, 0.5, 0.5], ["As", "1a", 0, 0, 0]], "relaxed_in": "r²SCAN", "starting_structure": "a calculated one from the Materials Project"}, "values": {"filled_shells": {"Cu 3d": {"electrons_per_atom": 9.7, "centre_eV": -3.21, "lower_mark_eV": -4.7, "upper_mark_eV": -2.0}, "As 4s": {"electrons_per_atom": 1.8, "centre_eV": -11.55, "lower_mark_eV": -13.4, "upper_mark_eV": -3.2}, "As 4p": {"electrons_per_atom": 4.1, "centre_eV": -4.58, "lower_mark_eV": -7.4, "upper_mark_eV": -0.7}}, "states_at_the_fermi_level_per_eV_per_atom": 0.28, "mean_states_per_eV_per_atom_in_ranges_from_the_fermi_level": {"−1.5 to 0 eV": 0.45, "−0.3 to 0 eV": 0.3, "0 to 0.3 eV": 0.27, "0 to 1.5 eV": 0.21}, "shares_at_the_fermi_level_percent": {"As 4p": 44, "Cu 3d": 30, "As 4s": 3, "the rest": 23}, "states_at_the_fermi_level_per_eV_per_atom_of_its_element": {"Cu 3d": 0.11, "As 4s": 0.035, "As 4p": 0.49}}, "ground_state": {"method": "r²SCAN", "program": "our DFT code", "energy_above_hull_meV_per_atom": 46, "magnetic_order": "none"}, "notes_on_the_results": {"notes": ["Within 1.5 eV of the Fermi level the density of states, per eV and atom and averaged over about 0.1 eV, is highest (1.13) at the lower end of that range. Within 1.5 eV of the Fermi level it is lowest (0.17) at the upper end of that range.", "The remaining notes are on the crystal's structure and ground state.", "Another structure of this formula, a measured one (COD 9008266) in space group I-43d, lies 39 meV per atom below the crystal."]}, "run_times": {"this_property": ["Our DFT code, r²SCAN single point with density of states (4 atoms, 10×10×10 k-mesh, 18×18×18 k-mesh for the density of states): 18 s on 4 vCPUs (Intel Xeon)."]}}